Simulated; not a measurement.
{"series": "Selective deposition: each inhibitor on θ-TaN(0001), with a full layer of NH in the places of the next N", "what_changes": "the inhibitor", "about": "These values are gathered from the members' own records, and the series may have further members that aren't given here. A pair of members is compared in the methods that have both. The methods disagree on it if two put it in opposite orders, each by more than any stated margin, and it's otherwise too close to tell if one is within that margin. Signs are counted likewise. A percentage is null where the mean size is within the margin. Agreement between methods doesn't show that they're right.", "quantities": [{"quantity": "the whole molecule's adsorption energy, in eV", "methods_and_checks": ["Plane-wave PAW DFT on slabs in the DFT code. Learned potentials proposed the structures, r²SCAN+rVV10 converged them, and any other method is a single point on those. Energies have no zero-point terms. The fastest of the searched reactions is taken for each member, by transition-state theory at 250 °C and 10 Pa, so its sort can change along the series. No rate can exceed the gas's collisions with a site. A star marks what is bound to the surface, and an amorphous face is one small patch, whose sites may not be typical. A product can fall back until its by-product leaves, or until a further step uses it up, which is assumed to take a second. An H atom that splits off an arriving molecule on a metal is assumed not to return. This method's transition states missed our check against measurements: r²SCAN+rVV10 put 18 of 19, mostly of small molecules on silicon and metals, lower against the gas than experiments do, and was off by 0.38 eV on average (76% of their mean size, or 3.7 decades in a rate at 250 °C), and rev-vdW-DF2 by 0.30 eV (59%). A second check judged r²SCAN+rVV10's mean errors by pass marks that we fixed beforehand. Its measurements are mostly of small molecules, and its desorptions mostly of weakly bound ones, near 200 K. The 55 free-energy barriers to desorption from metals were 22% off, mostly too high, which passes, but is no better than guessing one value for all (rev-vdW-DF2 was 30% off, mostly too low, and misses). Without Au and Ag r²SCAN+rVV10's error is 32%, which would miss. The 31 on bare oxides and graphite were 18% off, which passes (rev-vdW-DF2 was 29% off, and misses). The 20 prefactors of desorption were 1.5 decades off, mostly too high, which only just passes, but is no better than guessing one value for all. The 16 free-energy barriers to a first reaction on metals were 26% off, mostly too low, which misses (rev-vdW-DF2 was 26% off, mostly too low, and misses). The 14 free-energy barriers to a layer's decomposition on metals were 51% off, mostly too high, which misses, and is no better than guessing one value for all (rev-vdW-DF2 was 50% off, and misses). The worst was four times too high, in a perfect layer that left its fragments no free site, and 3 more layers gave no value. The 10 chances that a precursor reacts at a collision were 4.2 decades off, too high in 8, which misses, and is no better than guessing one value for all (rev-vdW-DF2 was 4.0 decades off, too high in 8, and misses). About half of those references are our estimates from the dose that saturates a face, whereas the calculation is for its best site. The 12 chances that H₂ or CH₄ reacts at a collision with a metal were 1.6 decades off, too high in 12, which passes (rev-vdW-DF2 was 1.0 decades off, too high in 10, and passes). The 43 full layers' densities were 27% off, which misses. On metals the outcome was right for 42 of 43 molecules that react on heating, and 18 of 27 that leave whole, which misses. Another 5 of its slowest cases hadn't ended. No rate was checked for a precursor of Mo, Ru or Hf, on a native oxide, or for any precursor on a layer. These are calculated steps on ideal slabs, and no forecast of whether or where a film grows, even where the methods agree. A rule that we built on such steps called 22 of 50 published cases of selective deposition rightly (44%), where always saying “no selectivity” gets 25."], "members": [{"member": "BuSH [butanethiol]", "r²SCAN+rVV10": -0.63, "rev-vdW-DF2": -0.53, "optB88-vdW": -0.68}, {"member": "SiMe₃(NMe₂) [(dimethylamino)trimethylsilane]", "r²SCAN+rVV10": -0.67, "rev-vdW-DF2": -0.58, "optB88-vdW": -0.77}, {"member": "aniline", "r²SCAN+rVV10": -0.62, "rev-vdW-DF2": -0.5, "optB88-vdW": -0.66}], "agreement": {"margin": 0.03, "all methods": {"on_each_member's_sign": {"agree": 3, "disagree": 0}, "on_each_pair's_order": {"agree": 2, "disagree": 0, "too_close_to_tell": 1}}, "rev-vdW-DF2 against r²SCAN+rVV10": {"on_each_member's_sign": {"agree": 3, "disagree": 0}, "on_each_pair's_order": {"agree": 2, "disagree": 0, "too_close_to_tell": 1}, "mean_difference": 0.103, "mean_absolute_difference_as_percent_of_the_mean_size": 16.1, "mean_absolute_difference_in_changes_between_members_as_percent_of_their_mean_size": 60.0}, "optB88-vdW against r²SCAN+rVV10": {"on_each_member's_sign": {"agree": 3, "disagree": 0}, "on_each_pair's_order": {"agree": 2, "disagree": 0, "too_close_to_tell": 1}, "mean_difference": -0.0633, "mean_absolute_difference_as_percent_of_the_mean_size": 9.9, "mean_absolute_difference_in_changes_between_members_as_percent_of_their_mean_size": 120.0}}}]}